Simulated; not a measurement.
{"guest": "B", "face": "NiSi(111)", "about": "B in place of Ni, from the face inwards. That bears on whether it gathers at the face of a growing film of NiSi, or is buried in it. The face was cut from the crystal with a = 5.16, b = 3.36, c = 5.60 Å, with Ni and Si outermost.", "method": "Plane-wave PAW DFT in VASP 6.6.1, with its usual datasets at 450 eV. rev-vdW-DF2 made the structures, from the proposals of the learned potential PET-MAD. RPBE, BEEF-vdW and r²SCAN+rVV10 are single points on those, with all lengths scaled to each one's own lattice. The face is an ideal one, in a small cell with no other defect, and energies are electronic unless they say otherwise. The slab is Ni36Si40, 10.7 Å thick with its lowest 26 atoms held, in a cell of 0.77 nm² by 24.3 Å. Its k-mesh is 2×3 shifted for structures and 4×5 shifted for energies, which are extrapolated from a Gaussian smearing of 0.2 eV, and have a dipole correction. The slab's runs have no spin, and each state was tested for a magnet from one start in rev-vdW-DF2. As the clean slab relaxed, an atom moved by 0.33 Å from the ideal cut. Against rev-vdW-DF2's, lengths are +1.0% in RPBE, +0.5% in BEEF-vdW, -0.8% in r²SCAN+rVV10. The guest is counted from BH3 less 3/2 H2, in the gas, and the atom that it replaces from ferromagnetic solid Ni, which needn't be in equilibrium with this compound.", "search": "One Ni atom was replaced in each of 4 of its planes. At each site, PET-MAD relaxed 32 starts up to 1.5 Å off the site, and DFT the lowest one or two that stayed within 2.4 Å of it and left the other atoms on theirs. Any structure in which whole planes of the film had slid was set aside, even if lower, since these values are for the unfaulted film. The guest may be lower between the atoms, on top of the face, or where a neighbour has filled the site, none of which is sought here, and nor is any barrier.", "known_errors": ["Our check against measurements, mostly quoted ones, had only lone atoms in pure metals, with no halogen and only two on a lattice site. It added the interstitials' zero-point energies. For the deepest H's energy against the enthalpy of solution in the bulk, in 14 cases (H), rev-vdW-DF2 was off by a mean 0.11 eV (24% of their mean size), and by 21% in the changes between them, which met our mark. The first figure is 42% in RPBE, 52% in BEEF-vdW and 23% in r²SCAN+rVV10. For the face's state against the deepest, beside the enthalpy of segregation, in 15 cases (C, S, Si and H), rev-vdW-DF2 was off by a mean 0.29 eV (23% of their mean size), and by 56% in the changes between them, which missed our mark. The first figure is 25% in RPBE, 25% in BEEF-vdW and 30% in r²SCAN+rVV10. Those on a lattice site were off by 0.70 eV (50%) and 0.75 eV (79%), against measurements that we had marked beforehand as weak.", "In random samples, the differences between a case's states and tops moved by a mean 0.01 eV (1% of their mean size) and at most 0.10 eV, in 174 cases, with two more k-points each way in rev-vdW-DF2. Lone atoms' formation energies then moved by a mean 0.01 eV (1% of their mean size) and at most 0.14 eV, in 171 cases. The Bader charges' grid wasn't tested.", "Our DFT code, a second code with its own datasets, differed on the energies between states and tops by a mean 0.02 eV (1% of their mean size) and at most 0.14 eV, in 122 cases, and in r²SCAN+rVV10 by a mean 0.02 eV (1% of their mean size) and at most 0.15 eV, in 122 cases. It didn't repeat the formation energies.", "On lattice sites, a larger slab moved those differences in rev-vdW-DF2 by a mean 0.11 eV (13% of their mean size) and at most 0.53 eV, in 18 cases, and the formation energies by a mean 0.09 eV (5% of their mean size) and at most 0.59 eV, in 20 cases.", "Between the atoms, a larger slab moved those differences in rev-vdW-DF2 by a mean 0.08 eV (4% of their mean size) and at most 0.37 eV, in 9 cases, and the formation energies by a mean 0.05 eV (4% of their mean size) and at most 0.20 eV, in 9 cases.", "With three times the starts, on the same potential, 1 of 119 states and 1 of 15 tops were new or over 0.05 eV lower."], "sites": [{"site_under_the_outermost_atoms_Å": 0.3, "the_guest_lies": "in the site", "formation_energy_eV": {"rev-vdW-DF2": 0.96, "RPBE": 1.2, "BEEF-vdW": 1.07, "r²SCAN+rVV10": 1.1, "range": "0.24 eV, 22% of their mean size", "signs": "agree"}, "energy_over_that_at_4.0_Å_eV": {"rev-vdW-DF2": -0.49, "RPBE": -0.5, "BEEF-vdW": -0.59, "r²SCAN+rVV10": -0.54, "range": "0.10 eV, 19% of their mean size", "signs": "agree"}, "in_rev-vdW-DF2": {"move_off_the_site_Å": 0.43, "height_over_the_clean_face's_outermost_atoms_Å": -0.52, "nearest_neighbours_Å": {"Si": [2.07, 2.13, 2.16, 2.22, 2.3], "Ni": [2.27]}, "bader_charge_e": -1.2, "largest_move_of_a_film_atom_Å": 0.55, "it_and_its_neighbours_Å": "B 0.00 0.00 -0.52; Si -0.10 -0.43 -2.55; Si -0.02 2.10 -0.20; Si 2.00 -0.34 0.23; Si -2.03 -0.91 -0.46; Ni 1.51 1.15 -1.76; Si 0.52 -2.24 -0.59"}}, {"site_under_the_outermost_atoms_Å": 0.5, "the_guest_lies": "beside or over the vacancy, rather than in it", "formation_energy_eV": {"rev-vdW-DF2": 0.73, "RPBE": 0.96, "BEEF-vdW": 0.85, "r²SCAN+rVV10": 0.83, "range": "0.23 eV, 27% of their mean size", "signs": "agree"}, "energy_over_that_at_4.0_Å_eV": {"rev-vdW-DF2": -0.72, "RPBE": -0.74, "BEEF-vdW": -0.81, "r²SCAN+rVV10": -0.8, "range": "0.09 eV, 12% of their mean size", "signs": "agree"}, "in_rev-vdW-DF2": {"move_off_the_site_Å": 1.07, "height_over_the_clean_face's_outermost_atoms_Å": -1.2, "nearest_neighbours_Å": {"Si": [2.08, 2.08, 2.09, 2.19], "Ni": [2.14, 2.2]}, "bader_charge_e": -1.26, "largest_move_of_a_film_atom_Å": 0.43, "it_and_its_neighbours_Å": "B 0.00 0.00 -1.20; Si 0.92 0.97 -2.79; Si -1.95 0.36 -0.57; Si 0.71 -1.73 -0.27; Ni 0.83 -1.36 -2.63; Si -0.06 1.99 -0.28; Ni -1.36 0.07 -2.93"}}, {"site_under_the_outermost_atoms_Å": 1.7, "the_guest_lies": "beside or over the vacancy, rather than in it", "formation_energy_eV": {"rev-vdW-DF2": 0.6, "RPBE": 0.81, "BEEF-vdW": 0.8, "r²SCAN+rVV10": 0.66, "range": "0.21 eV, 29% of their mean size", "signs": "agree"}, "energy_over_that_at_4.0_Å_eV": {"rev-vdW-DF2": -0.85, "RPBE": -0.89, "BEEF-vdW": -0.86, "r²SCAN+rVV10": -0.98, "range": "0.13 eV, 15% of their mean size", "signs": "agree"}, "in_rev-vdW-DF2": {"move_off_the_site_Å": 2.25, "height_over_the_clean_face's_outermost_atoms_Å": -0.26, "nearest_neighbours_Å": {"Si": [2.04, 2.1, 2.12], "Ni": [2.06, 2.27]}, "bader_charge_e": -0.98, "largest_move_of_a_film_atom_Å": 0.33, "it_and_its_neighbours_Å": "B 0.00 0.00 -0.26; Si -1.30 1.57 -0.36; Ni 0.56 -1.63 -1.38; Si -1.36 -1.58 0.00; Si 2.07 -0.05 -0.71; Ni 1.01 2.03 -0.34"}}, {"site_under_the_outermost_atoms_Å": 4.0, "the_guest_lies": "in the site", "formation_energy_eV": {"rev-vdW-DF2": 1.45, "RPBE": 1.7, "BEEF-vdW": 1.66, "r²SCAN+rVV10": 1.63, "range": "0.25 eV, 16% of their mean size", "signs": "agree"}, "in_rev-vdW-DF2": {"move_off_the_site_Å": 0.72, "height_over_the_clean_face's_outermost_atoms_Å": -3.89, "nearest_neighbours_Å": {"Si": [2.02, 2.02, 2.06, 2.14], "Ni": [2.1]}, "bader_charge_e": -1.51, "largest_move_of_a_film_atom_Å": 0.42, "it_and_its_neighbours_Å": "B 0.00 0.00 -3.89; Si 1.40 -0.81 -2.68; Si -0.93 -1.01 -5.37; Si -1.44 0.80 -2.65; Ni -0.94 -1.65 -2.98; Si 1.59 -0.22 -5.29"}}], "run_times": ["rev-vdW-DF2 single points on a crystal at several volumes in VASP, 2 runs (1 to 8 atoms): 356 to 1,259 s each on 16 vCPUs (AMD EPYC).", "RPBE single points on a crystal at several volumes in VASP, 2 runs (1 to 8 atoms): 41 to 200 s each on 16 vCPUs (AMD EPYC).", "BEEF-vdW single points on a crystal at several volumes in VASP, 2 runs (1 to 8 atoms): 380 to 592 s each on 16 vCPUs (AMD EPYC).", "r²SCAN+rVV10 single points on a crystal at several volumes in VASP, 2 runs (1 to 8 atoms): 106 to 719 s each on 16 vCPUs (AMD EPYC).", "a search with the learned potential PET-MAD, 5 runs (76 atoms): 60 to 141 s each on 16 vCPUs (AMD EPYC).", "rev-vdW-DF2 relaxation of a slab in VASP, with the learned potential PET-MAD choosing the steps, 8 runs (76 atoms): 580 to 1,309 s each on 16 vCPUs (AMD EPYC, Intel Xeon).", "rev-vdW-DF2 single point on a slab in VASP, with Bader's charges by critic2, 6 runs (76 atoms): 509 to 1,114 s each on 16 vCPUs (AMD EPYC, Intel Xeon).", "RPBE, BEEF-vdW and r²SCAN+rVV10 single points on a slab in VASP, 5 runs (76 atoms): 3,671 to 5,435 s each on 16 vCPUs (AMD EPYC).", "rev-vdW-DF2 test for spin in VASP, 5 runs (76 atoms): 3,920 to 5,822 s each on 16 vCPUs (AMD EPYC, Intel Xeon).", "rev-vdW-DF2 relaxation of a molecule, and its single points in four functionals, in VASP, 2 runs (2 to 4 atoms): 132 to 462 s each on 16 vCPUs (AMD EPYC)."]}